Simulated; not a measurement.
{"formula": "La2O2S", "space_group": "P-3m1", "property": "relaxed structure and ground state", "method": {"name": "PBE", "program": "VASP 6.6.1", "in_general": "The crystal is relaxed with density functional theory in VASP, a plane-wave PAW code, using PBE, a GGA functional, with spin. DFT starts from a learned potential's guess (PET-MAD or PET-OMat) where that lies near the starting structure, and from the starting structure too where the guess goes far. A few collinear magnetic orders are tried wherever a moment survives, and the relaxation keeps the starting symmetry unless such an order lowers it. All this is at 0 K, for perfectly ordered crystals, without zero-point energy, spin–orbit coupling, a Hubbard U or long-range dispersion forces. VASP gives the energies, forces and stresses, and our own optimiser moves the atoms and the cell, with the stress corrected for the finite cutoff."}, "structure": {"cell": {"a": 4.064, "c": 6.967}, "sites": [["La", "2d", "1/3", "2/3", 0.2804], ["O", "2d", "1/3", "2/3", 0.6282], ["S", "1a", 0, 0, 0]], "relaxed_in": "PBE", "starting_structure": "a measured one from the Crystallography Open Database", "before_relaxation": {"space_group": "P-3m1", "cell": {"a": 4.049, "c": 6.939}, "sites": [["La", "2d", "1/3", "2/3", 0.2793], ["O", "2d", "1/3", "2/3", 0.6287], ["S", "1a", 0, 0, 0]]}}, "values": {"volume_Å3_per_atom": 19.93, "density_g_per_cm3": 5.7, "formation_energy_eV_per_atom": -3.164, "band_gap_eV": 3.05, "least_direct_gap_eV": 3.18, "magnetic_order": "none"}, "measured": ["Measured at an unlisted temperature: a = 4.049 Å and c = 6.939 Å (Morosin, Acta Crystallographica B 29, 2647, 1973; COD 2106402). The relaxed volume is 1.1% larger. In the measured cell, the relaxed fractional coordinates put every atom within 0.01 Å of its measured place."], "notes_on_the_results": {"notes": ["Relaxed La₂O₂S: space group P-3m1, 5 atoms in the primitive cell, 19.93 Å³ per atom, 5.70 g/cm³", "Neighbours: La has 4 O (1 at 2.42 and 3 at 2.43 Å) and 3 S at 3.05 Å. O has 4 La (1 at 2.42 and 3 at 2.43 Å). S has 6 La at 3.05 Å. The shortest La–La distance is 3.86 Å.", "Formation energy: −3.164 eV per atom, from double hcp La (space group P6_3/mmc), O₂ molecules and orthorhombic S₈ (space group Fddd).", "Magnetism: no moments survive from a start with parallel spins.", "Band gap (PBE): 3.05 eV, indirect, from A to K. The least direct gap is 3.18 eV, at Γ."]}, "run_times": {"this_calculation": ["VASP, PBE single point, 2 runs (5 atoms): 16 s (243 k-points) and 29 s (75 k-points, spin-polarised, light settings) on 16 vCPUs.", "The learned potential PET-OMat, finite-difference Hessian to precondition DFT's relaxation (5 atoms): 10 s on 4 vCPUs (AMD EPYC).", "VASP, PBE relaxation (5 atoms, 75 k-points, 2 steps): 20 s on 16 vCPUs (AMD EPYC).", "VASP, PBE single point with band energies (5 atoms, 144 k-points, bands at 106 k-points): 47 s on 16 vCPUs (AMD EPYC).", "Together these used 31 vCPU-minutes."]}}